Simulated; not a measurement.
{"formula": "MnFe2Pt5", "space_group": "Cmmm", "property": "orbital make-up of the electronic states", "method": {"name": "r²SCAN, with Löwdin's projections of the states", "program": "our DFT code", "known_error": "In our tests on 61 crystals, our DFT code and VASP agreed within 0.05 eV on a centre and 1 point on a share nine times in ten, but another choice of orbitals often changes a share by 10 to 60% of itself, and typically moves a centre by 0.1 eV, or by 0.3 for an early metal's d and 0.7 for a metal's p."}, "notes": ["Our DFT code projects the states on free atoms' orbitals, made orthogonal by Löwdin's method, and our own script averages over energy, so counts and shares are approximate.", "A shell's centre is the mean energy of the middle 80% of its filled states, over all its element's atoms, and its marks are the means around their 10% and 90% points. Its count includes its share of the bonds, so a formally empty shell has one too.", "Energies are from the Fermi level, and states are counted down to −12 eV. A shell may have gaps between its marks, so its centre is a mean and needn't be a level. Weight in a distant band can pull a mark far out, and the centre too.", "Densities of states are of both spins, and are converged to about 5%, except beside narrow peaks and in dips. Those at the Fermi level are averaged over about 0.1 eV, so beside a steep edge they take in its tail.", "The rest of the states lies in shells that aren't named, such as most elements' outer s, or in no orbital, as between the atoms. Most metals' empty p shells aren't projected on, so their neighbours' counts and shares take in part of that weight.", "These states are calculated without spin–orbit coupling, which would split Pt 5d.", "The remaining notes are on the crystal's structure and ground state.", "r²SCAN puts the magnetic metals Cr, Fe and Co too low in energy beside many of their compounds, so one that has been made can seem unstable, most of all where that element is among its competing phases.", "r²SCAN can give a metal moments that are too large, or that the real one lacks, and can choose the wrong order."], "structure": {"cell": {"a": 7.558, "b": 7.825, "c": 3.922}, "sites": [["Mn", "2a", 0, 0, 0], ["Fe", "4j", 0, 0.2604, 0.5], ["Pt", "2b", 0.5, 0, 0], ["Pt", "4e", 0.25, 0.25, 0], ["Pt", "4h", 0.2361, 0, 0.5]], "relaxed_in": "r²SCAN", "starting_structure": "a calculated one from the Open Quantum Materials Database"}, "values": {"filled_shells": {"Mn 3d": {"electrons_per_atom": 5.5, "centre_eV": -3.18, "lower_mark_eV": -5.4, "upper_mark_eV": -1.3}, "Fe 3d": {"electrons_per_atom": 6.4, "centre_eV": -4.1, "lower_mark_eV": -6.1, "upper_mark_eV": -1.3}, "Pt 5d": {"electrons_per_atom": 9.0, "centre_eV": -3.74, "lower_mark_eV": -6.2, "upper_mark_eV": -1.3}}, "states_at_the_fermi_level_per_eV_per_atom": 0.52, "mean_states_per_eV_per_atom_in_ranges_from_the_fermi_level": {"−1.5 to 0 eV": 0.74, "−0.3 to 0 eV": 0.47, "0 to 0.3 eV": 0.57, "0 to 1.5 eV": 0.83}, "shares_at_the_fermi_level_percent": {"Fe 3d": 47, "Pt 5d": 34, "Mn 3d": 6, "the rest": 13}, "states_at_the_fermi_level_per_eV_per_atom_of_its_element": {"Mn 3d": 0.24, "Fe 3d": 0.97, "Pt 5d": 0.28}}, "ground_state": {"method": "r²SCAN", "program": "our DFT code", "energy_above_hull_meV_per_atom": 14, "magnetic_order": "antiferromagnetic"}, "notes_on_the_results": {"notes": ["Within 1.5 eV of the Fermi level the density of states, per eV and atom and averaged over about 0.1 eV, is highest (1.78) at +0.70 eV. It stays above half of that from +0.48 to +0.97 eV. Within 1.5 eV of the Fermi level it is lowest (0.38) at +1.35 eV."]}, "run_times": {"this_property": ["Our DFT code, r²SCAN single point with density of states (16 atoms, 225 k-points, 1,377-point k-mesh for the density of states, spin-polarised): 55 s on 16 vCPUs (AMD EPYC)."]}}